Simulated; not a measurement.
{"formula": "Na2CaThSe4", "space_group": "P2/m", "property": "relaxed structure and formation energy", "method": {"name": "r²SCAN+rVV10", "program": "our DFT code"}, "notes": ["A learned potential took the relaxation's first steps, and DFT finished it. No distortion of lower symmetry was looked for, except any that an order of spins or orbitals brings, so the crystal may be unstable against one.", "The values with spin–orbit coupling rest on a further run, with no atom moved. All the others leave it out. In our tests on ThN and ThTe, the coupling raised the formation energy by 0.01 eV per atom in our DFT code, but by 0.06 and 0.03 in VASP.", "The hull is built from a list of measured and predicted phases of these elements, in the same method. Most of those were relaxed by a learned potential and then loosely by DFT, which in a few left the potential's cell as it was.", "In our tests the cohesive energies of Th to Cm missed by up to 1 eV per atom.", "A label such as Na1 counts that element's sites, in the structure's order.", "The formation energy is relative to bcc Na, fcc Ca, fcc Th and trigonal Se.", "Our list of phases has no other structure of this formula, so none was compared.", "Thorium has no stable isotope, so this crystal is radioactive.", "The gap in r²SCAN+rVV10 is typically 20 to 30% too narrow, by our tests."], "structure": {"cell": {"a": 7.284, "b": 4.262, "c": 7.259, "beta": 109.34}, "sites": [["Na", "1a", 0, 0, 0], ["Na", "1e", 0.5, 0.5, 0], ["Ca", "1f", 0, 0.5, 0.5], ["Th", "1g", 0.5, 0, 0.5], ["Se", "2m", 0.2513, 0, 0.7356], ["Se", "2n", 0.2588, 0.5, 0.261]], "relaxed_in": "r²SCAN+rVV10", "before_relaxation": {"source": "a calculated one from the Alexandria database", "space_group": "P2/m", "cell": {"a": 7.353, "b": 4.305, "c": 7.378, "beta": 109.2}, "sites": [["Na", "1a", 0, 0, 0], ["Na", "1e", 0.5, 0.5, 0], ["Ca", "1f", 0, 0.5, 0.5], ["Th", "1g", 0.5, 0, 0.5], ["Se", "2m", 0.2512, 0, 0.7321], ["Se", "2n", 0.2619, 0.5, 0.2655]]}}, "values": {"formation_energy_eV_per_atom": -1.892, "energy_above_hull_meV_per_atom": 12, "cohesive_energy_eV_per_atom": 4.6, "band_gap_eV": 2.31, "gap_is_direct": false, "least_direct_gap_eV": 2.33, "density_g_per_cm3": 4.95, "volume_Å3_per_atom": 26.58, "magnetic_order": "none", "formation_energy_with_spin_orbit_eV_per_atom": -1.892, "band_gap_with_spin_orbit_eV": 2.24, "least_direct_gap_with_spin_orbit_eV": 2.24, "dimensions_of_bonding": 3, "is_polar": false, "nearest_neighbours_Å": {"Th–Se": 2.87, "Ca–Se": 2.95, "Na–Se": 2.98}, "neighbours": {"Na1": "6 Se (4 at 3.05 and 2 at 3.06 Å) [NaSe₆ octahedron]", "Na2": "6 Se (2 at 2.98 and 4 at 3.03 Å) [NaSe₆ octahedron]", "Ca": "6 Se (2 at 2.95 and 4 at 2.96 Å) [CaSe₆ octahedron, angles 87 to 93°]", "Th": "6 Se (2 at 2.87 and 4 at 2.94 Å) [ThSe₆ octahedron, angles 87 to 93°]", "Se1": "1 Th at 2.87 Å, 2 Ca at 2.96 Å and 3 Na (2 at 3.03 and 1 at 3.06 Å)", "Se2": "2 Th at 2.94 Å, 1 Ca at 2.95 Å and 3 Na (1 at 2.98 and 2 at 3.05 Å)"}, "lowest_mixture_of_other_formulas": [{"formula": "Na2ThSe3", "space_group": "C2/m", "share_of_atoms": 0.75, "formation_energy_eV_per_atom": -1.76, "structure_is_from": "Alexandria"}, {"formula": "CaSe", "space_group": "Fm-3m", "share_of_atoms": 0.25, "formation_energy_eV_per_atom": -2.337, "structure_is_from": "the Materials Project"}], "energy_above_that_mixture_meV_per_atom": 12}, "notes_on_the_results": {"notes": ["Through its 6 Se, Na1 shares edges with 6 Na, 4 Ca and 2 Th, and corners with 6 Th. Through its 6 Se, Na2 shares edges with 6 Na, 2 Ca and 4 Th, and corners with 6 Ca. Through its 6 Se, Ca shares edges with 6 Na, 2 Ca and 4 Th, and corners with 6 Na. Through its 6 Se, Th shares edges with 6 Na, 4 Ca and 2 Th, and corners with 6 Na.", "No moments survive from a start with parallel spins.", "The band gap is indirect, from a point near k = (0.23, 0.05, −0.13) to Γ. At their nearest, the two edges' k-points lie 0.22 Å⁻¹ apart. The least direct gap lies at Γ. Here k is in the reciprocal axes of the conventional cell."], "on_the_method": {"known_error": "On compounds with a large volume per atom in our tests, it missed measured formation enthalpies by 0.06 eV per atom and volumes by 1.7% on average. Its competing phases and elements may have used any of our builds. Put on one zero, their energies agreed within 0.13 meV per atom in nine of ten, but about one magnetic run in fifty ended in another state."}}, "run_times": {"relaxation_and_ground_state": ["The learned potential PET-MAD, first guess at the structure, which DFT may not use (8 atoms): 12 s on 4 vCPUs (Intel Xeon).", "Our DFT code, r²SCAN+rVV10 single point, 3 runs (8 atoms): from 9 s (32 k-points) to 18 s (48 k-points, spin-polarised) on 4 vCPUs, summing to 38 s.", "Our DFT code, r²SCAN+rVV10 relaxation (8 atoms, 48 k-points, 5 steps): 9 s on 4 vCPUs (AMD EPYC).", "Our DFT code, r²SCAN+rVV10 single point with band energies (8 atoms, 48 k-points, bands at 115 k-points): 11 s on 16 vCPUs (Intel Xeon).", "Our DFT code, r²SCAN+rVV10 single point with band energies, 3 runs (8 atoms, 48 k-points): from 11 s to 15 s (both of those: bands at 15 k-points) on 4 vCPUs (Intel Xeon), summing to 39 s.", "Our DFT code, r²SCAN+rVV10+SOC single point with band energies (8 atoms, 32 k-points, bands at 14 k-points): 14 s on 16 vCPUs (Intel Xeon).", "Together these used 13 vCPU-minutes."]}}